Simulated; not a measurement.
{"material": "amorphous SiO₂/largely crystalline HfO₂ with an oxide layer of 75% B and 25% Li", "family": "dipole layers between amorphous silica and largely crystalline hafnia", "design": {"dopant": "Li", "codopant": "B", "share": 75}, "added_cations_1e14_per_cm2": {"B": 5.44, "Li": 1.81}, "method": "Learned potentials made this structure. NEP89 quenched the two films, and PET-MAD relaxed them, and then, with every mass set to 25 u, melted the middle of the stack at 5000 K, held it at 3200 K for 4.5 ps, cooled it to 1400 K in 9 ps and then to 100 K, and relaxed it. r²SCAN at 500 eV (PAW, Γ point, dipole correction) then relaxed it for up to 12 steps, towards 0.12 eV/Å. Atoms tagged 0 stayed where the potentials put them, and those tagged 2 moved as one body. The undoped stacks' and crystalline oxides' values were calculated beforehand in the DFT code, with the same PAW files. A threshold shift is the vacuum step of a blank, which is the same stack with a layer of HfO₂, less this stack's.", "check_against_measurements": "This method missed its check: for six elements, differences between mean shifts were 0.32 V off, where 0.25 was allowed and predicting no change gives 0.44. That supports a large change's direction, and not its size. The other quantities are unchecked. No measured shift was compared for B. No measured shift was compared for Li.", "limits": "There is no silicon channel, gate metal or fixed charge, and the layer was put at the interface by hand. The potentials have no explicit long-range electrostatics. PET-MAD's energies favour large dipoles more than r²SCAN's do, so it probably exaggerates differences between layers. The slab's free faces can set its gap. The melt's height is fixed by an assumed volume for each oxide, which the added thickness mostly repeats.", "note": "This is one small glass. Its step scatters from glass to glass by 0.6 to 1.2 V, depending on the layer, so only the mean of many is a prediction. A state's shares are as the DFT code divides it among the atoms, and another division would give other shares.", "zero_of_the_shifts": "The blank only adds HfO₂ to HfO₂, which should shift nothing, yet its vacuum step lies 0.26 ± 0.05 V from that of the stack with no layer, for an unknown cause. So the zero of these shifts is unsure by about that much, and those from the blank were mostly more negative than the measured ones.", "threshold_shift_of_all_cells_V": {"mean": -0.619, "standard_error": 0.096, "cells": 128, "mean_from_the_stack_with_no_layer": -0.355}, "r2SCAN": {"vacuum_step_hafnia_less_silica_eV": -3.393, "slab_gap_eV": 0.979, "highest_filled_state_shares": {"O": 0.93, "Si": 0.07, "Hf": 0.0, "B": 0.0, "Li": 0.0}, "lowest_empty_state_shares": {"O": 0.4, "Si": 0.0, "Hf": 0.6, "B": 0.0, "Li": 0.0}, "threshold_shift_V": 2.098, "largest_force_left_eV_per_angstrom": 0.107, "dopants": {"B": {"effective_coordination_number": 2.98, "oxygen_bond_angstrom": 1.368, "share_of_its_oxygens_on_Si": 0.41, "share_of_its_oxygens_on_Hf": 0.53}, "Li": {"effective_coordination_number": 2.95, "oxygen_bond_angstrom": 1.953, "share_of_its_oxygens_on_Si": 0.17, "share_of_its_oxygens_on_Hf": 1.0}}, "Si_O_Si_bridges": 42, "oxygens_on_one_Si": 12, "O_O_bonds": 0}, "structure_from_the_learned_potentials": {"cell_angstrom": [10.5, 10.5, 28.0], "elements": "O O Si O O O O Si O O O Si O O O Si O Si Si O O O O O O O Si O Si Si O O O Si O O Si O Si O Si O O O O Si O O Si O Si O O O O Si O O Si O O Si Si O O Si Si O Si Si O O O O Hf O O O O O O O O O Hf Hf O Hf Hf O O Hf O Hf O O O Hf O Hf Hf O O O O O O Hf Hf O O O Hf Hf O O Hf O Hf O O Hf O O O Hf O O O O Hf Hf O Hf O O O Hf O O O O Hf Hf B B B O O O B O O O O B B O O Li O Li", "tags": "100010011000011001001011001001101010111110011001111100111000010011110011221211122212221211122112112121212221221112121211222212211112221121112121111111111111111111", "positions_angstrom": [[6.36, 9.246, 9.679], [10.329, 9.98, 5.296], [3.38, 1.358, 5.999], [6.757, 5.049, 8.193], [0.877, 9.211, 9.656], [6.169, 8.656, 5.496], [4.841, 9.188, 7.678], [5.233, 5.846, 12.16], [5.102, 1.254, 14.846], [3.032, 5.545, 5.071], [8.821, 7.913, 5.372], [7.364, 7.682, 6.039], [7.902, 3.769, 6.224], [7.965, 7.252, 10.105], [3.815, 1.913, 10.351], [0.332, 0.782, 6.114], [10.494, 8.426, 7.404], [3.411, 2.532, 8.92], [10.331, 9.633, 8.493], [9.469, 2.91, 8.22], [9.912, 3.208, 10.674], [4.723, 3.605, 8.82], [5.718, 5.379, 10.687], [3.959, 9.847, 10.27], [10.488, 4.592, 6.516], [1.016, 7.548, 5.105], [0.221, 3.288, 9.286], [3.54, 8.05, 5.733], [9.413, 3.357, 6.659], [7.58, 4.718, 13.19], [0.159, 0.828, 13.61], [0.295, 0.471, 7.718], [1.719, 2.596, 9.18], [10.304, 8.426, 5.774], [5.955, 4.734, 13.127], [1.853, 0.997, 5.678], [0.878, 8.306, 10.982], [8.402, 8.649, 12.327], [3.915, 0.609, 11.255], [8.456, 1.161, 11.185], [1.4, 10.414, 13.077], [9.912, 2.078, 5.792], [6.963, 6.157, 5.736], [7.157, 3.286, 10.098], [0.711, 4.817, 8.968], [3.625, 4.202, 5.837], [1.872, 6.428, 7.236], [2.297, 7.604, 11.229], [7.634, 8.479, 9.098], [4.402, 7.322, 9.475], [6.039, 4.341, 9.474], [0.482, 9.446, 12.124], [3.558, 1.579, 7.606], [3.666, 2.724, 5.147], [5.199, 0.847, 12.23], [4.811, 8.819, 9.281], [6.11, 7.737, 15.322], [4.324, 0.111, 5.532], [2.386, 6.914, 5.752], [5.187, 4.408, 6.204], [7.48, 7.823, 7.639], [8.678, 7.256, 11.543], [4.714, 9.126, 6.077], [2.556, 3.998, 7.06], [10.266, 7.169, 11.19], [8.365, 2.775, 11.049], [5.766, 0.341, 13.651], [2.589, 0.574, 12.242], [6.7, 4.818, 6.581], [1.29, 4.928, 7.472], [8.15, 3.346, 12.566], [8.838, 9.598, 9.088], [6.406, 5.698, 22.865], [1.156, 8.452, 21.104], [2.931, 3.474, 17.639], [1.147, 5.724, 20.913], [8.24, 7.482, 17.193], [6.67, 4.333, 19.086], [4.222, 5.031, 17.163], [4.66, 8.454, 21.093], [4.658, 0.478, 20.908], [6.406, 0.448, 22.86], [5.215, 10.399, 16.881], [2.903, 5.699, 22.859], [9.908, 9.572, 21.402], [8.154, 1.735, 22.497], [2.91, 4.614, 19.311], [8.155, 6.984, 22.495], [1.253, 0.786, 18.745], [2.966, 1.945, 19.063], [1.279, 2.156, 17.116], [4.656, 1.736, 22.491], [4.654, 3.202, 21.102], [4.653, 0.726, 18.799], [8.751, 4.925, 16.981], [9.906, 8.136, 22.929], [9.825, 7.138, 19.151], [8.146, 0.703, 18.825], [6.404, 8.139, 22.916], [4.514, 6.153, 18.784], [4.655, 6.988, 22.486], [7.374, 0.431, 13.782], [6.403, 2.889, 22.926], [9.984, 1.767, 18.929], [1.152, 3.199, 21.102], [9.903, 5.694, 22.865], [8.162, 8.448, 21.104], [8.915, 0.014, 12.658], [9.901, 4.318, 21.395], [9.902, 2.887, 22.922], [0.922, 7.367, 17.247], [9.887, 4.576, 19.264], [8.199, 5.978, 18.686], [2.902, 4.32, 21.395], [9.841, 9.833, 19.302], [2.909, 8.138, 22.916], [2.606, 8.488, 17.481], [9.909, 0.446, 22.874], [10.077, 3.329, 17.617], [6.272, 1.956, 19.173], [2.903, 2.888, 22.922], [2.909, 9.571, 21.391], [8.161, 0.473, 20.917], [4.657, 5.724, 20.909], [6.437, 6.945, 18.81], [1.154, 1.735, 22.494], [2.91, 0.447, 22.858], [4.581, 7.848, 17.58], [2.728, 7.144, 19.035], [6.378, 9.844, 19.162], [6.491, 8.542, 17.276], [6.406, 4.32, 21.396], [8.152, 3.195, 21.102], [1.152, 6.986, 22.493], [8.218, 9.996, 17.24], [7.966, 4.869, 14.748], [8.153, 5.723, 20.913], [1.047, 5.991, 18.828], [9.583, 3.281, 15.604], [3.017, 9.89, 19.06], [1.151, 0.477, 20.913], [1.049, 9.888, 17.299], [6.412, 9.571, 21.391], [9.841, 8.62, 17.71], [2.444, 8.255, 14.457], [5.741, 8.064, 14.04], [4.921, 1.058, 16.159], [3.615, 5.873, 12.223], [3.083, 7.953, 15.598], [4.388, 2.027, 16.99], [8.748, 4.364, 15.708], [8.247, 5.963, 12.397], [5.69, 7.236, 12.921], [5.253, 9.33, 13.823], [7.96, 2.626, 17.864], [2.733, 6.909, 12.311], [6.933, 3.058, 18.663], [2.247, 7.26, 13.549], [1.216, 4.618, 17.359], [4.498, 6.594, 15.84], [1.998, 9.551, 14.304], [0.252, 1.973, 15.068]]}, "structure_after_r2SCAN": {"cell_angstrom": [10.5, 10.5, 28.0], "elements": "O O Si O O O O Si O O O Si O O O Si O Si Si O O O O O O O Si O Si Si O O O Si O O Si O Si O Si O O O O Si O O Si O Si O O O O Si O O Si O O Si Si O O Si Si O Si Si O O O O Hf O O O O O O O O O Hf Hf O Hf Hf O O Hf O Hf O O O Hf O Hf Hf O O O O O O Hf Hf O O O Hf Hf O O Hf O Hf O O Hf O O O Hf O O O O Hf Hf O Hf O O O Hf O O O O Hf Hf B B B O O O B O O O O B B O O Li O Li", "tags": "100010011000011001001011001001101010111110011001111100111000010011110011221211122212221211122112112121212221221112121211222212211112221121112121111111111111111111", "positions_angstrom": [[6.39, 9.358, 9.63], [10.329, 9.98, 5.296], [3.38, 1.358, 5.999], [6.757, 5.049, 8.193], [0.889, 9.195, 9.641], [6.169, 8.656, 5.496], [4.841, 9.188, 7.678], [5.251, 5.755, 12.043], [5.218, 1.051, 14.842], [3.032, 5.545, 5.071], [8.821, 7.913, 5.372], [7.364, 7.682, 6.039], [7.902, 3.769, 6.224], [7.87, 7.245, 10.112], [3.871, 1.853, 10.339], [0.332, 0.782, 6.114], [10.494, 8.426, 7.404], [3.432, 2.512, 8.925], [10.331, 9.633, 8.493], [9.469, 2.91, 8.22], [9.919, 3.154, 10.659], [4.723, 3.605, 8.82], [5.92, 5.168, 10.719], [3.938, 9.751, 10.245], [10.488, 4.592, 6.516], [1.016, 7.548, 5.105], [0.239, 3.271, 9.273], [3.54, 8.05, 5.733], [9.413, 3.357, 6.659], [7.549, 4.617, 13.108], [0.239, 0.629, 13.549], [0.295, 0.471, 7.718], [1.748, 2.592, 9.212], [10.304, 8.426, 5.774], [5.928, 4.738, 13.173], [1.853, 0.997, 5.678], [0.882, 8.156, 10.859], [8.457, 8.528, 12.358], [3.948, 0.518, 11.202], [8.547, 1.05, 11.127], [1.489, 10.228, 13.011], [9.912, 2.078, 5.792], [6.963, 6.157, 5.736], [7.196, 3.092, 9.924], [0.712, 4.804, 8.97], [3.625, 4.202, 5.837], [1.872, 6.428, 7.236], [2.26, 7.343, 10.975], [7.612, 8.486, 9.094], [4.694, 7.256, 9.623], [6.099, 4.231, 9.418], [0.586, 9.217, 12.11], [3.558, 1.579, 7.606], [3.666, 2.724, 5.147], [5.23, 0.691, 12.208], [4.877, 8.75, 9.28], [6.057, 7.388, 15.222], [4.324, 0.111, 5.532], [2.386, 6.914, 5.752], [5.187, 4.408, 6.204], [7.48, 7.823, 7.639], [8.66, 7.166, 11.494], [4.714, 9.126, 6.077], [2.556, 3.998, 7.06], [10.224, 7.064, 11.054], [8.372, 2.656, 10.94], [5.873, 0.198, 13.59], [2.626, 0.488, 12.204], [6.7, 4.818, 6.581], [1.29, 4.928, 7.472], [8.029, 3.246, 12.424], [8.866, 9.554, 9.132], [6.347, 5.204, 22.762], [1.097, 7.958, 21.001], [2.876, 3.011, 17.556], [1.089, 5.23, 20.81], [8.165, 7.012, 17.112], [6.622, 3.843, 18.996], [4.139, 4.584, 17.054], [4.601, 7.96, 20.99], [4.6, -0.015, 20.805], [6.348, -0.046, 22.757], [5.228, 10.007, 16.784], [2.845, 5.205, 22.756], [9.85, 9.078, 21.299], [8.095, 1.241, 22.394], [2.858, 4.139, 19.221], [8.096, 6.49, 22.392], [1.204, 0.319, 18.632], [2.901, 1.475, 18.996], [1.238, 1.693, 17.024], [4.597, 1.243, 22.388], [4.596, 2.708, 20.999], [4.596, 0.259, 18.706], [8.696, 4.475, 16.918], [9.847, 7.643, 22.826], [9.768, 6.657, 19.052], [8.087, 0.213, 18.717], [6.345, 7.645, 22.813], [4.45, 5.69, 18.669], [4.597, 6.495, 22.383], [7.476, 0.35, 13.698], [6.345, 2.395, 22.823], [9.924, 1.274, 18.812], [1.093, 2.706, 20.998], [9.844, 5.201, 22.762], [8.103, 7.955, 21.001], [9.002, -0.113, 12.578], [9.842, 3.825, 21.292], [9.844, 2.393, 22.819], [0.864, 6.882, 17.141], [9.835, 4.081, 19.169], [8.126, 5.511, 18.592], [2.844, 3.826, 21.292], [9.759, 9.337, 19.205], [2.85, 7.644, 22.813], [2.54, 8.015, 17.366], [9.85, -0.048, 22.771], [10.001, 2.848, 17.505], [6.224, 1.474, 19.1], [2.844, 2.394, 22.819], [2.85, 9.077, 21.288], [8.102, -0.021, 20.814], [4.598, 5.23, 20.806], [6.366, 6.461, 18.724], [1.095, 1.241, 22.391], [2.851, -0.047, 22.755], [4.522, 7.39, 17.482], [2.66, 6.669, 18.933], [6.322, 9.363, 19.074], [6.426, 8.09, 17.157], [6.347, 3.826, 21.293], [8.093, 2.701, 20.999], [1.094, 6.492, 22.39], [8.167, 9.528, 17.133], [8.031, 4.636, 14.659], [8.094, 5.229, 20.81], [0.984, 5.515, 18.718], [9.546, 2.915, 15.484], [2.965, 9.42, 18.948], [1.092, -0.017, 20.81], [0.985, 9.41, 17.214], [6.354, 9.078, 21.288], [9.778, 8.135, 17.603], [2.522, 8.059, 14.304], [5.753, 7.873, 13.956], [4.962, 0.704, 16.104], [3.639, 5.68, 12.017], [3.044, 7.615, 15.475], [4.353, 1.6, 16.971], [8.733, 4.015, 15.597], [8.257, 5.879, 12.382], [5.62, 7.184, 12.776], [5.415, 9.194, 13.888], [7.898, 2.14, 17.76], [2.775, 6.734, 12.061], [6.88, 2.57, 18.568], [2.36, 7.16, 13.311], [1.153, 4.141, 17.264], [4.463, 6.171, 15.635], [2.148, 9.384, 14.236], [0.375, 1.864, 14.854]]}, "run_times": ["melt and quench of 2 cells with the learned potential PET-MAD, 64 runs (162 atoms): 2,270 to 5,914 s each on 4 vCPUs (AMD EPYC, Intel Xeon).", "r²SCAN relaxation, 128 runs (162 atoms): 100 to 643 s each on 16 vCPUs (AMD EPYC, Intel Xeon).", "HSE06 single point, 4 runs (162 atoms): 391 to 588 s each on 16 vCPUs (AMD EPYC)."]}